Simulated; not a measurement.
{"series": "Ions by the loss of O from Y(O)X, in the gas", "what_changes": "the ligand X", "about": "These values are gathered from the members' own records, and the series may have further members that aren't given here. A pair of members is compared in the methods that have both. The methods disagree on it if two put it in opposite orders, each by more than any stated margin, and it's otherwise too close to tell if one is within that margin. Signs are counted likewise. A percentage is null where the mean size is within the margin. Agreement between methods doesn't show that they're right.", "quantities": [{"quantity": "the threshold at 0 K of dissociative attachment, with the electron on what is lost, in eV", "methods_and_checks": ["A threshold is the least energy that an electron has to bring for the parts at rest, with no barrier or resonance calculated, and a negative one means that the step gives out energy. Single points in PySCF, in a triple-zeta basis with diffuse functions (quadruple zeta for CCSD(T)), on ωB97X-D3(BJ) structures, with a shared spin–orbit shift and, unless the value is vertical, zero-point energy. A member may never have been made. Each ion has the lowest form that any start reached. Other isomers weren't searched for, and may lie lower. Thresholds of attachment aren't checked against measurements."], "members": [{"member": "e⁻ + YOF → YF + O⁻ (X = F)", "ωB97M-V": 4.59, "PBE0-D3(BJ)": 4.86, "r²SCAN-D4": 5.22, "B2GP-PLYP-D3(BJ)": 4.77, "CCSD(T)": 4.64}, {"member": "e⁻ + YOCl → YCl + O⁻ (X = Cl)", "ωB97M-V": 5.02, "PBE0-D3(BJ)": 5.29, "r²SCAN-D4": 5.64, "B2GP-PLYP-D3(BJ)": 5.21, "CCSD(T)": 5.09}, {"member": "e⁻ + YOBr → YBr + O⁻ (X = Br)", "ωB97M-V": 5.12, "PBE0-D3(BJ)": 5.39, "r²SCAN-D4": 5.74, "B2GP-PLYP-D3(BJ)": 5.31, "CCSD(T)": 5.21}, {"member": "e⁻ + YO(OH) → Y(OH) + O⁻ (X = OH, hydroxo)", "ωB97M-V": 4.53, "PBE0-D3(BJ)": 4.79, "r²SCAN-D4": 5.15, "B2GP-PLYP-D3(BJ)": 4.71, "CCSD(T)": 4.57}], "agreement": {"margin": 0.05, "all methods": {"on_each_member's_sign": {"agree": 4, "disagree": 0}, "on_each_pair's_order": {"agree": 6, "disagree": 0}}, "PBE0-D3(BJ) against ωB97M-V": {"on_each_member's_sign": {"agree": 4, "disagree": 0}, "on_each_pair's_order": {"agree": 6, "disagree": 0}, "mean_difference": 0.268, "mean_absolute_difference_as_percent_of_the_mean_size": 5.6, "mean_absolute_difference_in_changes_between_members_as_percent_of_their_mean_size": 1.4}, "r²SCAN-D4 against ωB97M-V": {"on_each_member's_sign": {"agree": 4, "disagree": 0}, "on_each_pair's_order": {"agree": 6, "disagree": 0}, "mean_difference": 0.623, "mean_absolute_difference_as_percent_of_the_mean_size": 12.9, "mean_absolute_difference_in_changes_between_members_as_percent_of_their_mean_size": 1.4}, "B2GP-PLYP-D3(BJ) against ωB97M-V": {"on_each_member's_sign": {"agree": 4, "disagree": 0}, "on_each_pair's_order": {"agree": 6, "disagree": 0}, "mean_difference": 0.185, "mean_absolute_difference_as_percent_of_the_mean_size": 3.8, "mean_absolute_difference_in_changes_between_members_as_percent_of_their_mean_size": 1.8}, "CCSD(T) against ωB97M-V": {"on_each_member's_sign": {"agree": 4, "disagree": 0}, "on_each_pair's_order": {"agree": 6, "disagree": 0}, "mean_difference": 0.0625, "mean_absolute_difference_as_percent_of_the_mean_size": 1.3, "mean_absolute_difference_in_changes_between_members_as_percent_of_their_mean_size": 7.7}}}, {"quantity": "the threshold at 0 K of dissociative ionisation, in eV", "methods_and_checks": ["A threshold is the least energy that an electron has to bring for the parts at rest, with no barrier or resonance calculated, and a negative one means that the step gives out energy. Single points in PySCF, in a triple-zeta basis with diffuse functions (quadruple zeta for CCSD(T)), on ωB97X-D3(BJ) structures, with a shared spin–orbit shift and, unless the value is vertical, zero-point energy. A member may never have been made. Each ion has the lowest form that any start reached. Other isomers weren't searched for, and may lie lower. The check that follows covers only the members that are marked as within it. On 16 measured thresholds of dissociative ionisation (of halomethanes, three hydrides and three carbonyls), ωB97M-V is off by a mean of 0.25 eV (2.1%), which passes the limit of 3% that was set beforehand, as do its trends."], "members": [{"member": "e⁻ + YOF → YF⁺ + O + 2 e⁻ (X = F)", "ωB97M-V": 12.71, "PBE0-D3(BJ)": 12.7, "r²SCAN-D4": 12.9, "B2GP-PLYP-D3(BJ)": 12.72, "CCSD(T)": 12.73}, {"member": "e⁻ + YOCl → YCl⁺ + O + 2 e⁻ (X = Cl)", "ωB97M-V": 13.09, "PBE0-D3(BJ)": 13.03, "r²SCAN-D4": 13.32, "B2GP-PLYP-D3(BJ)": 13.1, "CCSD(T)": 13.15}, {"member": "e⁻ + YOBr → YBr⁺ + O + 2 e⁻ (X = Br)", "ωB97M-V": 13.15, "PBE0-D3(BJ)": 13.07, "r²SCAN-D4": 13.36, "B2GP-PLYP-D3(BJ)": 13.15, "CCSD(T)": 13.22}, {"member": "e⁻ + YO(OH) → Y(OH)⁺ + O + 2 e⁻ (X = OH, hydroxo)", "ωB97M-V": 12.19, "PBE0-D3(BJ)": 12.14, "r²SCAN-D4": 12.44, "B2GP-PLYP-D3(BJ)": 12.19, "CCSD(T)": 12.21}], "agreement": {"margin": 0.05, "all methods": {"on_each_member's_sign": {"agree": 4, "disagree": 0}, "on_each_pair's_order": {"agree": 5, "disagree": 0, "too_close_to_tell": 1}}, "PBE0-D3(BJ) against ωB97M-V": {"on_each_member's_sign": {"agree": 4, "disagree": 0}, "on_each_pair's_order": {"agree": 5, "disagree": 0, "too_close_to_tell": 1}, "mean_difference": -0.05, "mean_absolute_difference_as_percent_of_the_mean_size": 0.4, "mean_absolute_difference_in_changes_between_members_as_percent_of_their_mean_size": 6.7}, "r²SCAN-D4 against ωB97M-V": {"on_each_member's_sign": {"agree": 4, "disagree": 0}, "on_each_pair's_order": {"agree": 5, "disagree": 0, "too_close_to_tell": 1}, "mean_difference": 0.22, "mean_absolute_difference_as_percent_of_the_mean_size": 1.7, "mean_absolute_difference_in_changes_between_members_as_percent_of_their_mean_size": 6.1}, "B2GP-PLYP-D3(BJ) against ωB97M-V": {"on_each_member's_sign": {"agree": 4, "disagree": 0}, "on_each_pair's_order": {"agree": 5, "disagree": 0, "too_close_to_tell": 1}, "mean_difference": 0.005, "mean_absolute_difference_as_percent_of_the_mean_size": 0.0, "mean_absolute_difference_in_changes_between_members_as_percent_of_their_mean_size": 1.2}, "CCSD(T) against ωB97M-V": {"on_each_member's_sign": {"agree": 4, "disagree": 0}, "on_each_pair's_order": {"agree": 6, "disagree": 0}, "mean_difference": 0.0425, "mean_absolute_difference_as_percent_of_the_mean_size": 0.3, "mean_absolute_difference_in_changes_between_members_as_percent_of_their_mean_size": 5.8}}}, {"quantity": "the threshold at 0 K of dissociative attachment, with the electron on what remains, in eV", "methods_and_checks": ["A threshold is the least energy that an electron has to bring for the parts at rest, with no barrier or resonance calculated, and a negative one means that the step gives out energy. Single points in PySCF, in a triple-zeta basis with diffuse functions (quadruple zeta for CCSD(T)), on ωB97X-D3(BJ) structures, with a shared spin–orbit shift and, unless the value is vertical, zero-point energy. A member may never have been made. Each ion has the lowest form that any start reached. Other isomers weren't searched for, and may lie lower. Thresholds of attachment aren't checked against measurements."], "members": [{"member": "e⁻ + YOF → YF⁻ + O (X = F)", "ωB97M-V": 5.92, "PBE0-D3(BJ)": 5.78, "r²SCAN-D4": 6.0, "B2GP-PLYP-D3(BJ)": 6.04, "CCSD(T)": 5.78}, {"member": "e⁻ + YOCl → YCl⁻ + O (X = Cl)", "ωB97M-V": 5.98, "PBE0-D3(BJ)": 5.89, "r²SCAN-D4": 6.11, "B2GP-PLYP-D3(BJ)": 6.11, "CCSD(T)": 5.93}, {"member": "e⁻ + YOBr → YBr⁻ + O (X = Br)", "ωB97M-V": 5.98, "PBE0-D3(BJ)": 5.9, "r²SCAN-D4": 6.12, "B2GP-PLYP-D3(BJ)": 6.11, "CCSD(T)": 5.93}], "agreement": {"margin": 0.05, "all methods": {"on_each_member's_sign": {"agree": 3, "disagree": 0}, "on_each_pair's_order": {"agree": 2, "disagree": 0, "too_close_to_tell": 1}}, "PBE0-D3(BJ) against ωB97M-V": {"on_each_member's_sign": {"agree": 3, "disagree": 0}, "on_each_pair's_order": {"agree": 2, "disagree": 0, "too_close_to_tell": 1}, "mean_difference": -0.103, "mean_absolute_difference_as_percent_of_the_mean_size": 1.7, "mean_absolute_difference_in_changes_between_members_as_percent_of_their_mean_size": null}, "r²SCAN-D4 against ωB97M-V": {"on_each_member's_sign": {"agree": 3, "disagree": 0}, "on_each_pair's_order": {"agree": 2, "disagree": 0, "too_close_to_tell": 1}, "mean_difference": 0.117, "mean_absolute_difference_as_percent_of_the_mean_size": 2.0, "mean_absolute_difference_in_changes_between_members_as_percent_of_their_mean_size": null}, "B2GP-PLYP-D3(BJ) against ωB97M-V": {"on_each_member's_sign": {"agree": 3, "disagree": 0}, "on_each_pair's_order": {"agree": 2, "disagree": 0, "too_close_to_tell": 1}, "mean_difference": 0.127, "mean_absolute_difference_as_percent_of_the_mean_size": 2.1, "mean_absolute_difference_in_changes_between_members_as_percent_of_their_mean_size": null}, "CCSD(T) against ωB97M-V": {"on_each_member's_sign": {"agree": 3, "disagree": 0}, "on_each_pair's_order": {"agree": 2, "disagree": 0, "too_close_to_tell": 1}, "mean_difference": -0.08, "mean_absolute_difference_as_percent_of_the_mean_size": 1.3, "mean_absolute_difference_in_changes_between_members_as_percent_of_their_mean_size": null}}}]}